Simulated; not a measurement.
{"formula": "Zr2Ga", "space_group": "I4/mcm", "property": "relaxed structure and ground state", "method": {"name": "PBE", "program": "dft", "in_general": "The crystal is relaxed with density functional theory in a plane-wave PAW code, using PBE, a GGA functional, with spin. DFT starts from a learned potential's guess (PET-MAD or PET-OMat) where that lies near the starting structure, and from the starting structure too where the guess goes far. A few collinear magnetic orders are tried wherever a moment survives, and the relaxation keeps the starting symmetry unless such an order lowers it. All this is at 0 K, for perfectly ordered crystals, without zero-point energy, spin–orbit coupling, a Hubbard U or long-range dispersion forces."}, "structure": {"cell": {"a": 6.711, "c": 5.456}, "sites": [["Zr", "8h", 0.1539, 0.6539, 0], ["Ga", "4a", 0, 0, 0.25]], "relaxed_in": "PBE", "starting_structure": "a measured one from the Crystallography Open Database", "before_relaxation": {"space_group": "I4/mcm", "cell": {"a": 6.708, "c": 5.437}, "sites": [["Zr", "8h", 0.1543, 0.6543, 0], ["Ga", "4a", 0, 0, 0.25]]}}, "values": {"volume_Å3_per_atom": 20.48, "density_g_per_cm3": 6.82, "formation_energy_eV_per_atom": -0.471, "band_gap_eV": 0.0, "magnetic_order": "none"}, "measured": ["Measured at an unlisted temperature: a = 6.708 Å and c = 5.437 Å (Havinga et al., Journal of the Less-Common Metals 27, 169, 1972; COD 1524521). The relaxed volume is 0.4% larger. In the measured cell, the relaxed fractional coordinates put every atom within 0.01 Å of its measured place."], "notes_on_the_results": {"notes": ["Relaxed Zr₂Ga: space group I4/mcm, 6 atoms in the primitive cell, 20.48 Å³ per atom, 6.82 g/cm³", "Neighbours: Zr has 4 Ga at 2.88 Å and 11 Zr (1 at 2.92 and 10 at 3.28 to 3.59 Å). Ga has 2 Ga at 2.73 Å and 8 Zr at 2.88 Å.", "Formation energy: −0.471 eV per atom, from hcp Zr (space group P6_3/mmc) and α-Ga (space group Cmce).", "Magnetism: no moments. No lower state came from starting with parallel or opposed spins.", "Band gap (PBE): none, so it is a metal. The density of states at the Fermi level, averaged over about 0.1 eV, is 0.94 per eV per atom."]}, "run_times": {"this_calculation": ["PBE single point, 16 runs: from 3 s (6 atoms, 256 k-points, light settings) to 16 s (12 atoms, 128 k-points, spin-polarised, light settings) on 4 vCPUs, summing to 1.7 min.", "PBE relaxation, 2 runs (6 atoms): 7 s (9×9×9 k-mesh, 4 steps) and 12 s (7×7×7 k-mesh, 7 steps) on 4 vCPUs (AMD EPYC).", "PBE single point with band energies (6 atoms, 7×7×7 k-mesh, bands at 163 k-points): 7 s on 4 vCPUs (AMD EPYC).", "Together these used 8.5 vCPU-minutes."]}}